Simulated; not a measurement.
{"material": "amorphous Ta₀.₈Hf₀.₂O₂.₄ on 4H-SiC", "family": "amorphous insulators on GaN and silicon carbide", "design": {"channel": "4H-SiC", "host": "Ta", "guest": "Hf", "share": 0.2, "nitrogen": 0}, "what": "one periodic stack of amorphous Ta₀.₈Hf₀.₂O₂.₄ and 4H-SiC(0001), with two interfaces", "formula": "Hf5Ta20C120H24O72Si120", "method": "Quenched from the melt with the learned potential PET-MAD, and partly relaxed in r²SCAN with the channel's inner planes held. The barriers use this stack's line-up, HSE06 edges for the channel, and dielectric-dependent PBE0 edges for the vibrating glass. The channel is two mirrored halves, whose backs are capped with hydrogen and face each other across a gap.", "check_against_measurements": {"summary": "Barriers for holes were compared with 18 photoemission values from three groups, mostly of simple oxides on GaN. A change of insulator within one group's values was 0.63 eV off, against 1.03 eV for predicting no change, but among the metal oxides alone it was hardly better than predicting no change. Barriers for electrons failed the same check (1.6 eV off, no better than no change), and oxynitrides, the interface's own dipole and the other properties are unchecked.", "properties": {"barrier for holes": {"bar": "missed, with an error in a change of 0.63 eV, where 0.5 was allowed and predicting no change gives 1.03", "least_change_taken_as_resolved": "0.65 eV"}}, "failed": {"barrier for electrons": "an error in a change of 1.63 eV, against a bar of 0.50 and 1.60 for predicting no change"}}, "known_limit": "Against 12 measured cases on GaN and SiC, ten of this method's conduction edges were within about 0.8 eV, as often high as low. MgO's was about 3 eV too low, and that of an oxide of Al and Ti 1.5 eV too high. So a change in the barrier for electrons between insulators was no better than predicting none.", "caveats": ["By our own rule, a cell is partly crystallised if its cations' strongest Bragg peak is over half a perfect crystal's. Glassy ones have 0.15 to 0.4 of it, and some lie between.", "The hybrid's gaps of these glasses can miss those of real films by about 2 eV either way. Silica's is 9.9 eV against a measured 8.9 (Afanas'ev and Stesmans, 2000), and MgO's barriers on GaN are 2.3 eV for holes and 0.1 for electrons, against a measured 1.2 and 2.8 (Supardan and colleagues, 2019)."], "quench_ps": 13.8, "partly_crystallised": false, "strongest_bragg_peak_of_the_cations": 0.407, "barriers_ev": {"electrons": 1.022, "holes": 1.593}, "r2scan_gap_at_one_k_point_ev": 1.701, "largest_force_left_ev_angstrom": 0.77, "structure_from_learned_potential": {"lattice_angstrom": [[9.228, 5.328, 0.0], [-9.228, 5.328, 0.0], [0.0, 0.0, 45.852]], "sites_fractional": [["Si", 0.0015, 0.5005, 0.5983], ["Si", 0.1647, 0.8298, 0.5991], ["Si", 0.0042, 0.0031, 0.5975], ["Si", 0.1679, 0.3369, 0.5941], ["Si", 0.3293, 0.6683, 0.5995], ["Si", 0.3335, 0.1688, 0.5965], ["Si", 0.4994, 0.502, 0.596], ["Si", 0.669, 0.8428, 0.5984], ["Si", 0.503, 0.0036, 0.598], ["Si", 0.6634, 0.333, 0.5965], ["Si", 0.8262, 0.6642, 0.5998], ["Si", 0.8377, 0.1736, 0.5951], ["C", 0.1648, 0.6668, 0.584], ["C", 0.3328, 0.9994, 0.5852], ["C", 0.168, 0.168, 0.583], ["C", 0.3345, 0.5053, 0.5837], ["C", 0.499, 0.8351, 0.5852], ["C", 0.4986, 0.3342, 0.5828], ["C", 0.6668, 0.6727, 0.5846], ["C", 0.8375, 0.0045, 0.5841], ["C", 0.6673, 0.168, 0.5833], ["C", 0.833, 0.5011, 0.5854], ["C", 0.9975, 0.8315, 0.5859], ["C", 0.001, 0.3378, 0.5823], ["Si", 0.1662, 0.6666, 0.543], ["Si", 0.3331, 0.9992, 0.5432], ["Si", 0.1669, 0.1665, 0.5421], ["Si", 0.3338, 0.5018, 0.5425], ["Si", 0.4994, 0.8332, 0.5434], ["Si", 0.4996, 0.3333, 0.5422], ["Si", 0.6671, 0.6683, 0.5431], ["Si", 0.8341, 0.0003, 0.5427], ["Si", 0.6664, 0.1666, 0.5423], ["Si", 0.8337, 0.5007, 0.5433], ["Si", 0.9992, 0.8323, 0.5436], ["Si", 0.9999, 0.3346, 0.5418], ["C", 0.1667, 0.5, 0.5291], ["C", 0.3333, 0.8333, 0.5291], ["C", 0.1667, 1.0, 0.5291], ["C", 0.3333, 0.3333, 0.5291], ["C", 0.5, 0.6667, 0.5291], ["C", 0.5, 0.1667, 0.5291], ["C", 0.6667, 0.5, 0.5291], ["C", 0.8333, 0.8333, 0.5291], ["C", 0.6667, 1.0, 0.5291], ["C", 0.8333, 0.3333, 0.5291], ["C", 0.0, 0.6667, 0.5291], ["C", 0.0, 0.1667, 0.5291], ["Si", 0.1667, 0.5, 0.4878], ["Si", 0.3333, 0.8333, 0.4878], ["Si", 0.1667, 1.0, 0.4878], ["Si", 0.3333, 0.3333, 0.4878], ["Si", 0.5, 0.6667, 0.4878], ["Si", 0.5, 0.1667, 0.4878], ["Si", 0.6667, 0.5, 0.4878], ["Si", 0.8333, 0.8333, 0.4878], ["Si", 0.6667, 1.0, 0.4878], ["Si", 0.8333, 0.3333, 0.4878], ["Si", 0.0, 0.6667, 0.4878], ["Si", 0.0, 0.1667, 0.4878], ["C", 0.1667, 0.6667, 0.4741], ["C", 0.3333, 0.0, 0.4741], ["C", 0.1667, 0.1667, 0.4741], ["C", 0.3333, 0.5, 0.4741], ["C", 0.5, 0.8333, 0.4741], ["C", 0.5, 0.3333, 0.4741], ["C", 0.6667, 0.6667, 0.4741], ["C", 0.8333, 0.0, 0.4741], ["C", 0.6667, 0.1667, 0.4741], ["C", 0.8333, 0.5, 0.4741], ["C", 0.0, 0.8333, 0.4741], ["C", 0.0, 0.3333, 0.4741], ["Si", 0.1667, 0.6667, 0.4329], ["Si", 0.3333, 0.0, 0.4329], ["Si", 0.1667, 0.1667, 0.4329], ["Si", 0.3333, 0.5, 0.4329], ["Si", 0.5, 0.8333, 0.4329], ["Si", 0.5, 0.3333, 0.4329], ["Si", 0.6667, 0.6667, 0.4329], ["Si", 0.8333, 0.0, 0.4329], ["Si", 0.6667, 0.1667, 0.4329], ["Si", 0.8333, 0.5, 0.4329], ["Si", 0.0, 0.8333, 0.4329], ["Si", 0.0, 0.3333, 0.4329], ["C", 1.0, 0.5, 0.4193], ["C", 0.1667, 0.8333, 0.4193], ["C", 0.0, 0.0, 0.4193], ["C", 0.1667, 0.3333, 0.4193], ["C", 0.3333, 0.6667, 0.4193], ["C", 0.3333, 0.1667, 0.4193], ["C", 0.5, 0.5, 0.4193], ["C", 0.6667, 0.8333, 0.4193], ["C", 0.5, 1.0, 0.4193], ["C", 0.6667, 0.3333, 0.4193], ["C", 0.8333, 0.6667, 0.4193], ["C", 0.8333, 0.1667, 0.4193], ["Si", 1.0, 0.5, 0.378], ["Si", 0.1667, 0.8333, 0.378], ["Si", 0.0, 0.0, 0.378], ["Si", 0.1667, 0.3333, 0.378], ["Si", 0.3333, 0.6667, 0.378], ["Si", 0.3333, 0.1667, 0.378], ["Si", 0.5, 0.5, 0.378], ["Si", 0.6667, 0.8333, 0.378], ["Si", 0.5, 1.0, 0.378], ["Si", 0.6667, 0.3333, 0.378], ["Si", 0.8333, 0.6667, 0.378], ["Si", 0.8333, 0.1667, 0.378], ["C", 0.1667, 0.6667, 0.3643], ["C", 0.3333, 0.0, 0.3643], ["C", 0.1667, 0.1667, 0.3643], ["C", 0.3333, 0.5, 0.3643], ["C", 0.5, 0.8333, 0.3643], ["C", 0.5, 0.3333, 0.3643], ["C", 0.6667, 0.6667, 0.3643], ["C", 0.8333, 0.0, 0.3643], ["C", 0.6667, 0.1667, 0.3643], ["C", 0.8333, 0.5, 0.3643], ["C", 0.0, 0.8333, 0.3643], ["C", 0.0, 0.3333, 0.3643], ["H", 0.1667, 0.6667, 0.3409], ["H", 0.3333, 0.0, 0.3409], ["H", 0.1667, 0.1667, 0.3409], ["H", 0.3333, 0.5, 0.3409], ["H", 0.5, 0.8333, 0.3409], ["H", 0.5, 0.3333, 0.3409], ["H", 0.6667, 0.6667, 0.3409], ["H", 0.8333, 0.0, 0.3409], ["H", 0.6667, 0.1667, 0.3409], ["H", 0.8333, 0.5, 0.3409], ["H", 0.0, 0.8333, 0.3409], ["H", 0.0, 0.3333, 0.3409], ["Si", 0.9976, 0.4987, 0.9975], ["Si", 0.168, 0.8355, 0.0003], ["Si", 0.9972, 0.9975, 0.9984], ["Si", 0.1634, 0.3324, 0.9998], ["Si", 0.3317, 0.6648, 0.0], ["Si", 0.3335, 0.1681, 0.0018], ["Si", 0.4963, 0.4947, 0.0008], ["Si", 0.6548, 0.829, 0.9962], ["Si", 0.4991, 0.0049, 0.0018], ["Si", 0.6657, 0.3319, 0.0005], ["Si", 0.8315, 0.6635, 0.9995], ["Si", 0.8242, 0.1657, 0.9976], ["C", 0.1638, 0.6652, 0.0125], ["C", 0.3307, 0.0007, 0.0149], ["C", 0.1629, 0.1647, 0.0134], ["C", 0.3312, 0.4986, 0.0141], ["C", 0.4962, 0.8334, 0.0134], ["C", 0.4999, 0.3318, 0.0148], ["C", 0.664, 0.6667, 0.0119], ["C", 0.828, 0.9971, 0.0103], ["C", 0.6657, 0.1681, 0.0151], ["C", 0.8331, 0.4987, 0.0134], ["C", 0.9979, 0.8323, 0.013], ["C", 0.9951, 0.3317, 0.0124], ["Si", 0.1658, 0.666, 0.0544], ["Si", 0.3329, 0.0001, 0.0555], ["Si", 0.1655, 0.1661, 0.0548], ["Si", 0.3329, 0.4998, 0.055], ["Si", 0.4998, 0.8332, 0.0546], ["Si", 0.5003, 0.333, 0.0555], ["Si", 0.6664, 0.6674, 0.0541], ["Si", 0.832, 0.9993, 0.0534], ["Si", 0.6672, 0.1674, 0.0553], ["Si", 0.8337, 0.4996, 0.0546], ["Si", 0.9995, 0.8333, 0.0545], ["Si", 0.9985, 0.333, 0.0541], ["C", 0.1667, 0.5, 0.0685], ["C", 0.3333, 0.8333, 0.0685], ["C", 0.1667, 1.0, 0.0685], ["C", 0.3333, 0.3333, 0.0685], ["C", 0.5, 0.6667, 0.0685], ["C", 0.5, 0.1667, 0.0685], ["C", 0.6667, 0.5, 0.0685], ["C", 0.8333, 0.8333, 0.0685], ["C", 0.6667, 1.0, 0.0685], ["C", 0.8333, 0.3333, 0.0685], ["C", 0.0, 0.6667, 0.0685], ["C", 0.0, 0.1667, 0.0685], ["Si", 0.1667, 0.5, 0.1098], ["Si", 0.3333, 0.8333, 0.1098], ["Si", 0.1667, 1.0, 0.1098], ["Si", 0.3333, 0.3333, 0.1098], ["Si", 0.5, 0.6667, 0.1098], ["Si", 0.5, 0.1667, 0.1098], ["Si", 0.6667, 0.5, 0.1098], ["Si", 0.8333, 0.8333, 0.1098], ["Si", 0.6667, 1.0, 0.1098], ["Si", 0.8333, 0.3333, 0.1098], ["Si", 0.0, 0.6667, 0.1098], ["Si", 0.0, 0.1667, 0.1098], ["C", 0.1667, 0.6667, 0.1236], ["C", 0.3333, 0.0, 0.1236], ["C", 0.1667, 0.1667, 0.1236], ["C", 0.3333, 0.5, 0.1236], ["C", 0.5, 0.8333, 0.1236], ["C", 0.5, 0.3333, 0.1236], ["C", 0.6667, 0.6667, 0.1236], ["C", 0.8333, 0.0, 0.1236], ["C", 0.6667, 0.1667, 0.1236], ["C", 0.8333, 0.5, 0.1236], ["C", 0.0, 0.8333, 0.1236], ["C", 0.0, 0.3333, 0.1236], ["Si", 0.1667, 0.6667, 0.1648], ["Si", 0.3333, 0.0, 0.1648], ["Si", 0.1667, 0.1667, 0.1648], ["Si", 0.3333, 0.5, 0.1648], ["Si", 0.5, 0.8333, 0.1648], ["Si", 0.5, 0.3333, 0.1648], ["Si", 0.6667, 0.6667, 0.1648], ["Si", 0.8333, 0.0, 0.1648], ["Si", 0.6667, 0.1667, 0.1648], ["Si", 0.8333, 0.5, 0.1648], ["Si", 0.0, 0.8333, 0.1648], ["Si", 0.0, 0.3333, 0.1648], ["C", 1.0, 0.5, 0.1784], ["C", 0.1667, 0.8333, 0.1784], ["C", 0.0, 0.0, 0.1784], ["C", 0.1667, 0.3333, 0.1784], ["C", 0.3333, 0.6667, 0.1784], ["C", 0.3333, 0.1667, 0.1784], ["C", 0.5, 0.5, 0.1784], ["C", 0.6667, 0.8333, 0.1784], ["C", 0.5, 1.0, 0.1784], ["C", 0.6667, 0.3333, 0.1784], ["C", 0.8333, 0.6667, 0.1784], ["C", 0.8333, 0.1667, 0.1784], ["Si", 1.0, 0.5, 0.2197], ["Si", 0.1667, 0.8333, 0.2197], ["Si", 0.0, 0.0, 0.2197], ["Si", 0.1667, 0.3333, 0.2197], ["Si", 0.3333, 0.6667, 0.2197], ["Si", 0.3333, 0.1667, 0.2197], ["Si", 0.5, 0.5, 0.2197], ["Si", 0.6667, 0.8333, 0.2197], ["Si", 0.5, 1.0, 0.2197], ["Si", 0.6667, 0.3333, 0.2197], ["Si", 0.8333, 0.6667, 0.2197], ["Si", 0.8333, 0.1667, 0.2197], ["C", 0.1667, 0.6667, 0.2334], ["C", 0.3333, 0.0, 0.2334], ["C", 0.1667, 0.1667, 0.2334], ["C", 0.3333, 0.5, 0.2334], ["C", 0.5, 0.8333, 0.2334], ["C", 0.5, 0.3333, 0.2334], ["C", 0.6667, 0.6667, 0.2334], ["C", 0.8333, 0.0, 0.2334], ["C", 0.6667, 0.1667, 0.2334], ["C", 0.8333, 0.5, 0.2334], ["C", 0.0, 0.8333, 0.2334], ["C", 0.0, 0.3333, 0.2334], ["H", 0.1667, 0.6667, 0.2567], ["H", 0.3333, 0.0, 0.2567], ["H", 0.1667, 0.1667, 0.2567], ["H", 0.3333, 0.5, 0.2567], ["H", 0.5, 0.8333, 0.2567], ["H", 0.5, 0.3333, 0.2567], ["H", 0.6667, 0.6667, 0.2567], ["H", 0.8333, 0.0, 0.2567], ["H", 0.6667, 0.1667, 0.2567], ["H", 0.8333, 0.5, 0.2567], ["H", 0.0, 0.8333, 0.2567], ["H", 0.0, 0.3333, 0.2567], ["Ta", 0.6362, 0.5462, 0.6639], ["O", 0.5723, 0.3856, 0.8128], ["O", 0.1507, 0.6212, 0.7999], ["O", 0.5003, 0.5957, 0.6796], ["O", 0.3352, 0.1721, 0.9654], ["Ta", 0.4316, 0.5367, 0.8767], ["O", 0.1592, 0.3378, 0.6292], ["O", 0.7548, 0.4897, 0.8534], ["Ta", 0.8762, 0.2168, 0.8831], ["Ta", 0.1606, 0.0758, 0.6657], ["O", 0.1599, 0.8138, 0.6351], ["Ta", 0.6871, 0.8165, 0.7691], ["Ta", 0.1553, 0.6679, 0.6635], ["O", 0.8699, 0.7722, 0.8511], ["O", 0.6833, 0.8842, 0.6337], ["O", 0.5045, 0.03, 0.9672], ["O", 0.4931, 0.9434, 0.9181], ["O", 0.0343, 0.9503, 0.6941], ["O", 0.326, 0.0725, 0.6818], ["O", 0.1835, 0.8621, 0.9647], ["Ta", 0.4736, 0.7265, 0.7012], ["O", 0.3321, 0.1626, 0.6329], ["O", 0.8355, 0.6457, 0.9642], ["O", 0.24, 0.1876, 0.9185], ["Ta", 0.9363, 0.7775, 0.7163], ["Hf", 0.4699, 0.952, 0.8022], ["O", 0.0276, 0.5237, 0.8597], ["O", 0.5666, 0.6147, 0.8475], ["O", 0.5553, 0.3607, 0.6804], ["O", 0.3993, 0.8095, 0.8344], ["O", 0.6411, 0.3195, 0.6318], ["O", 0.7949, 0.6433, 0.6354], ["Ta", 0.6333, 0.1399, 0.935], ["O", 0.3268, 0.6548, 0.9643], ["O", 0.1562, 0.0868, 0.8514], ["Hf", 0.161, 0.4743, 0.9349], ["O", 0.6284, 0.1413, 0.6818], ["O", 0.799, 0.9054, 0.8019], ["Ta", 0.4643, 0.7673, 0.9295], ["Ta", 0.1756, 0.0075, 0.9414], ["O", 0.6359, 0.4841, 0.9194], ["O", 0.2761, 0.6588, 0.912], ["Ta", 0.0352, 0.3123, 0.6605], ["O", 0.1069, 0.4757, 0.6827], ["O", 0.4883, 0.1925, 0.9185], ["O", 0.9106, 0.1033, 0.8573], ["Ta", 0.7048, 0.0364, 0.661], ["O", 0.8832, 0.1466, 0.6808], ["O", 0.9992, 0.4999, 0.9607], ["O", 0.3147, 0.7508, 0.6909], ["O", 0.1602, 0.2397, 0.6776], ["O", 0.7456, 0.0822, 0.9084], ["O", 0.0135, 0.992, 0.9619], ["O", 0.0479, 0.3447, 0.903], ["O", 0.0267, 0.7527, 0.749], ["Ta", 0.9403, 0.6391, 0.8644], ["O", 0.0134, 0.4924, 0.6347], ["O", 0.6385, 0.8974, 0.6914], ["O", 0.6148, 0.6328, 0.7828], ["O", 0.0285, 0.0166, 0.6333], ["O", 0.2899, 0.9076, 0.7843], ["Ta", 0.8065, 0.5027, 0.9347], ["Ta", 0.4371, 0.3472, 0.9322], ["O", 0.8244, 0.8419, 0.7384], ["O", 0.792, 0.164, 0.9629], ["O", 0.8491, 0.1902, 0.6313], ["Hf", 0.3013, 0.123, 0.8794], ["O", 0.669, 0.334, 0.9643], ["O", 0.5058, 0.6998, 0.738], ["O", 0.0574, 0.934, 0.7994], ["Hf", 0.697, 0.595, 0.8191], ["Ta", 0.5044, 0.1846, 0.6612], ["O", 0.8911, 0.6345, 0.8028], ["O", 0.786, 0.3321, 0.9159], ["O", 0.3098, 0.6706, 0.6346], ["O", 0.5272, 0.0277, 0.6343], ["O", 0.0366, 0.7019, 0.688], ["O", 0.2784, 0.5226, 0.8545], ["O", 0.5462, 0.7151, 0.8989], ["O", 0.3528, 0.4653, 0.9195], ["O", 0.5069, 0.496, 0.6311], ["Ta", 0.2087, 0.6464, 0.8377], ["O", 0.9327, 0.6352, 0.9055], ["O", 0.7668, 0.6425, 0.6958], ["O", 0.7709, 0.2607, 0.8567], ["O", 0.574, 0.9068, 0.7731], ["O", 0.423, 0.3513, 0.8795], ["Hf", 0.9604, 0.9703, 0.8346], ["O", 0.6167, 0.8148, 0.961], ["O", 0.1726, 0.9356, 0.9046], ["Ta", 0.0811, 0.7794, 0.7909], ["O", 0.6205, 0.1605, 0.8057], ["O", 0.4865, 0.4663, 0.966], ["O", 0.1204, 0.7745, 0.8413], ["O", 0.4507, 0.122, 0.8523], ["Ta", 0.6199, 0.2715, 0.8366], ["O", 0.1637, 0.338, 0.9647]]}, "structure_after_r2scan": {"lattice_angstrom": [[9.228, 5.328, 0.0], [-9.228, 5.328, 0.0], [0.0, 0.0, 45.852]], "sites_fractional": [["Si", 0.0002, 0.5046, 0.5971], ["Si", 0.1652, 0.839, 0.5978], ["Si", 0.0029, 0.0065, 0.5975], ["Si", 0.1682, 0.3377, 0.5954], ["Si", 0.3279, 0.6702, 0.5992], ["Si", 0.3357, 0.17, 0.5966], ["Si", 0.4997, 0.5036, 0.5971], ["Si", 0.6671, 0.8406, 0.5982], ["Si", 0.5031, 0.0052, 0.5976], ["Si", 0.666, 0.3386, 0.5972], ["Si", 0.8299, 0.6681, 0.5982], ["Si", 0.8385, 0.1733, 0.5967], ["C", 0.1655, 0.6723, 0.5841], ["C", 0.3351, 0.0025, 0.584], ["C", 0.1693, 0.1701, 0.5833], ["C", 0.3342, 0.5063, 0.5844], ["C", 0.498, 0.8356, 0.5851], ["C", 0.4999, 0.3366, 0.5833], ["C", 0.6664, 0.6727, 0.5844], ["C", 0.8354, 0.0045, 0.584], ["C", 0.6695, 0.1721, 0.5843], ["C", 0.8328, 0.5033, 0.5842], ["C", 0.9975, 0.8361, 0.5848], ["C", 0.0013, 0.3386, 0.5831], ["Si", 0.1666, 0.6679, 0.5429], ["Si", 0.3337, 0.9999, 0.5428], ["Si", 0.1673, 0.1669, 0.5424], ["Si", 0.3338, 0.5017, 0.5429], ["Si", 0.499, 0.8331, 0.5433], ["Si", 0.4998, 0.3336, 0.5425], ["Si", 0.6667, 0.6681, 0.5431], ["Si", 0.8338, 0.0003, 0.5428], ["Si", 0.6673, 0.1677, 0.5428], ["Si", 0.8331, 0.5004, 0.5428], ["Si", 0.999, 0.8334, 0.5431], ["Si", 0.9998, 0.3342, 0.5423], ["C", 0.1667, 0.5, 0.5291], ["C", 0.3333, 0.8333, 0.5291], ["C", 0.1667, 1.0, 0.5291], ["C", 0.3333, 0.3333, 0.5291], ["C", 0.5, 0.6667, 0.5291], ["C", 0.5, 0.1667, 0.5291], ["C", 0.6667, 0.5, 0.5291], ["C", 0.8333, 0.8333, 0.5291], ["C", 0.6667, 1.0, 0.5291], ["C", 0.8333, 0.3333, 0.5291], ["C", 0.0, 0.6667, 0.5291], ["C", 0.0, 0.1667, 0.5291], ["Si", 0.1667, 0.5, 0.4878], ["Si", 0.3333, 0.8333, 0.4878], ["Si", 0.1667, 1.0, 0.4878], ["Si", 0.3333, 0.3333, 0.4878], ["Si", 0.5, 0.6667, 0.4878], ["Si", 0.5, 0.1667, 0.4878], ["Si", 0.6667, 0.5, 0.4878], ["Si", 0.8333, 0.8333, 0.4878], ["Si", 0.6667, 1.0, 0.4878], ["Si", 0.8333, 0.3333, 0.4878], ["Si", 0.0, 0.6667, 0.4878], ["Si", 0.0, 0.1667, 0.4878], ["C", 0.1667, 0.6667, 0.4741], ["C", 0.3333, 0.0, 0.4741], ["C", 0.1667, 0.1667, 0.4741], ["C", 0.3333, 0.5, 0.4741], ["C", 0.5, 0.8333, 0.4741], ["C", 0.5, 0.3333, 0.4741], ["C", 0.6667, 0.6667, 0.4741], ["C", 0.8333, 0.0, 0.4741], ["C", 0.6667, 0.1667, 0.4741], ["C", 0.8333, 0.5, 0.4741], ["C", 0.0, 0.8333, 0.4741], ["C", 0.0, 0.3333, 0.4741], ["Si", 0.1667, 0.6667, 0.4329], ["Si", 0.3333, 0.0, 0.4329], ["Si", 0.1667, 0.1667, 0.4329], ["Si", 0.3333, 0.5, 0.4329], ["Si", 0.5, 0.8333, 0.4329], ["Si", 0.5, 0.3333, 0.4329], ["Si", 0.6667, 0.6667, 0.4329], ["Si", 0.8333, 0.0, 0.4329], ["Si", 0.6667, 0.1667, 0.4329], ["Si", 0.8333, 0.5, 0.4329], ["Si", 0.0, 0.8333, 0.4329], ["Si", 0.0, 0.3333, 0.4329], ["C", 1.0, 0.5, 0.4193], ["C", 0.1667, 0.8333, 0.4193], ["C", 0.0, 0.0, 0.4193], ["C", 0.1667, 0.3333, 0.4193], ["C", 0.3333, 0.6667, 0.4193], ["C", 0.3333, 0.1667, 0.4193], ["C", 0.5, 0.5, 0.4193], ["C", 0.6667, 0.8333, 0.4193], ["C", 0.5, 1.0, 0.4193], ["C", 0.6667, 0.3333, 0.4193], ["C", 0.8333, 0.6667, 0.4193], ["C", 0.8333, 0.1667, 0.4193], ["Si", 1.0, 0.5, 0.378], ["Si", 0.1667, 0.8333, 0.378], ["Si", 0.0, 0.0, 0.378], ["Si", 0.1667, 0.3333, 0.378], ["Si", 0.3333, 0.6667, 0.378], ["Si", 0.3333, 0.1667, 0.378], ["Si", 0.5, 0.5, 0.378], ["Si", 0.6667, 0.8333, 0.378], ["Si", 0.5, 1.0, 0.378], ["Si", 0.6667, 0.3333, 0.378], ["Si", 0.8333, 0.6667, 0.378], ["Si", 0.8333, 0.1667, 0.378], ["C", 0.1667, 0.6667, 0.3643], ["C", 0.3333, 0.0, 0.3643], ["C", 0.1667, 0.1667, 0.3643], ["C", 0.3333, 0.5, 0.3643], ["C", 0.5, 0.8333, 0.3643], ["C", 0.5, 0.3333, 0.3643], ["C", 0.6667, 0.6667, 0.3643], ["C", 0.8333, 0.0, 0.3643], ["C", 0.6667, 0.1667, 0.3643], ["C", 0.8333, 0.5, 0.3643], ["C", 0.0, 0.8333, 0.3643], ["C", 0.0, 0.3333, 0.3643], ["H", 0.1667, 0.6667, 0.3409], ["H", 0.3333, 0.0, 0.3409], ["H", 0.1667, 0.1667, 0.3409], ["H", 0.3333, 0.5, 0.3409], ["H", 0.5, 0.8333, 0.3409], ["H", 0.5, 0.3333, 0.3409], ["H", 0.6667, 0.6667, 0.3409], ["H", 0.8333, 0.0, 0.3409], ["H", 0.6667, 0.1667, 0.3409], ["H", 0.8333, 0.5, 0.3409], ["H", 0.0, 0.8333, 0.3409], ["H", 0.0, 0.3333, 0.3409], ["Si", 0.9994, 0.4974, 0.998], ["Si", 0.1694, 0.8353, 0.0008], ["Si", 0.9992, 0.9973, 0.9988], ["Si", 0.1657, 0.3323, 0.0001], ["Si", 0.3335, 0.6642, 0.0001], ["Si", 0.3352, 0.1674, 0.0025], ["Si", 0.4981, 0.4944, 0.0014], ["Si", 0.6573, 0.8282, 0.9973], ["Si", 0.5009, 0.0039, 0.0016], ["Si", 0.6673, 0.3314, 0.0014], ["Si", 0.8332, 0.6627, 0.0001], ["Si", 0.8267, 0.1648, 0.9985], ["C", 0.1656, 0.6649, 0.0125], ["C", 0.3332, 0.0002, 0.015], ["C", 0.1647, 0.1646, 0.0135], ["C", 0.333, 0.4984, 0.0142], ["C", 0.4975, 0.8329, 0.0136], ["C", 0.5013, 0.3313, 0.0152], ["C", 0.6658, 0.6659, 0.0124], ["C", 0.8301, 0.9966, 0.0107], ["C", 0.6671, 0.167, 0.0152], ["C", 0.8348, 0.4982, 0.0139], ["C", 0.9991, 0.8318, 0.0132], ["C", 0.9972, 0.3307, 0.0126], ["Si", 0.166, 0.666, 0.0543], ["Si", 0.3334, 1.0, 0.0555], ["Si", 0.1657, 0.1661, 0.0548], ["Si", 0.3332, 0.4998, 0.055], ["Si", 0.4996, 0.8331, 0.0546], ["Si", 0.5004, 0.3327, 0.0556], ["Si", 0.6665, 0.6671, 0.0542], ["Si", 0.8325, 0.9991, 0.0536], ["Si", 0.6671, 0.167, 0.0554], ["Si", 0.834, 0.4994, 0.0548], ["Si", 0.9996, 0.8331, 0.0546], ["Si", 0.9988, 0.3328, 0.0542], ["C", 0.1667, 0.5, 0.0685], ["C", 0.3333, 0.8333, 0.0685], ["C", 0.1667, 1.0, 0.0685], ["C", 0.3333, 0.3333, 0.0685], ["C", 0.5, 0.6667, 0.0685], ["C", 0.5, 0.1667, 0.0685], ["C", 0.6667, 0.5, 0.0685], ["C", 0.8333, 0.8333, 0.0685], ["C", 0.6667, 1.0, 0.0685], ["C", 0.8333, 0.3333, 0.0685], ["C", 0.0, 0.6667, 0.0685], ["C", 0.0, 0.1667, 0.0685], ["Si", 0.1667, 0.5, 0.1098], ["Si", 0.3333, 0.8333, 0.1098], ["Si", 0.1667, 1.0, 0.1098], ["Si", 0.3333, 0.3333, 0.1098], ["Si", 0.5, 0.6667, 0.1098], ["Si", 0.5, 0.1667, 0.1098], ["Si", 0.6667, 0.5, 0.1098], ["Si", 0.8333, 0.8333, 0.1098], ["Si", 0.6667, 1.0, 0.1098], ["Si", 0.8333, 0.3333, 0.1098], ["Si", 0.0, 0.6667, 0.1098], ["Si", 0.0, 0.1667, 0.1098], ["C", 0.1667, 0.6667, 0.1236], ["C", 0.3333, 0.0, 0.1236], ["C", 0.1667, 0.1667, 0.1236], ["C", 0.3333, 0.5, 0.1236], ["C", 0.5, 0.8333, 0.1236], ["C", 0.5, 0.3333, 0.1236], ["C", 0.6667, 0.6667, 0.1236], ["C", 0.8333, 0.0, 0.1236], ["C", 0.6667, 0.1667, 0.1236], ["C", 0.8333, 0.5, 0.1236], ["C", 0.0, 0.8333, 0.1236], ["C", 0.0, 0.3333, 0.1236], ["Si", 0.1667, 0.6667, 0.1648], ["Si", 0.3333, 0.0, 0.1648], ["Si", 0.1667, 0.1667, 0.1648], ["Si", 0.3333, 0.5, 0.1648], ["Si", 0.5, 0.8333, 0.1648], ["Si", 0.5, 0.3333, 0.1648], ["Si", 0.6667, 0.6667, 0.1648], ["Si", 0.8333, 0.0, 0.1648], ["Si", 0.6667, 0.1667, 0.1648], ["Si", 0.8333, 0.5, 0.1648], ["Si", 0.0, 0.8333, 0.1648], ["Si", 0.0, 0.3333, 0.1648], ["C", 1.0, 0.5, 0.1784], ["C", 0.1667, 0.8333, 0.1784], ["C", 0.0, 0.0, 0.1784], ["C", 0.1667, 0.3333, 0.1784], ["C", 0.3333, 0.6667, 0.1784], ["C", 0.3333, 0.1667, 0.1784], ["C", 0.5, 0.5, 0.1784], ["C", 0.6667, 0.8333, 0.1784], ["C", 0.5, 1.0, 0.1784], ["C", 0.6667, 0.3333, 0.1784], ["C", 0.8333, 0.6667, 0.1784], ["C", 0.8333, 0.1667, 0.1784], ["Si", 1.0, 0.5, 0.2197], ["Si", 0.1667, 0.8333, 0.2197], ["Si", 0.0, 0.0, 0.2197], ["Si", 0.1667, 0.3333, 0.2197], ["Si", 0.3333, 0.6667, 0.2197], ["Si", 0.3333, 0.1667, 0.2197], ["Si", 0.5, 0.5, 0.2197], ["Si", 0.6667, 0.8333, 0.2197], ["Si", 0.5, 1.0, 0.2197], ["Si", 0.6667, 0.3333, 0.2197], ["Si", 0.8333, 0.6667, 0.2197], ["Si", 0.8333, 0.1667, 0.2197], ["C", 0.1667, 0.6667, 0.2334], ["C", 0.3333, 0.0, 0.2334], ["C", 0.1667, 0.1667, 0.2334], ["C", 0.3333, 0.5, 0.2334], ["C", 0.5, 0.8333, 0.2334], ["C", 0.5, 0.3333, 0.2334], ["C", 0.6667, 0.6667, 0.2334], ["C", 0.8333, 0.0, 0.2334], ["C", 0.6667, 0.1667, 0.2334], ["C", 0.8333, 0.5, 0.2334], ["C", 0.0, 0.8333, 0.2334], ["C", 0.0, 0.3333, 0.2334], ["H", 0.1667, 0.6667, 0.2567], ["H", 0.3333, 0.0, 0.2567], ["H", 0.1667, 0.1667, 0.2567], ["H", 0.3333, 0.5, 0.2567], ["H", 0.5, 0.8333, 0.2567], ["H", 0.5, 0.3333, 0.2567], ["H", 0.6667, 0.6667, 0.2567], ["H", 0.8333, 0.0, 0.2567], ["H", 0.6667, 0.1667, 0.2567], ["H", 0.8333, 0.5, 0.2567], ["H", 0.0, 0.8333, 0.2567], ["H", 0.0, 0.3333, 0.2567], ["Ta", 0.6563, 0.523, 0.6605], ["O", 0.6211, 0.3892, 0.8149], ["O", 0.1856, 0.6333, 0.8038], ["O", 0.5903, 0.6348, 0.6805], ["O", 0.3389, 0.1708, 0.966], ["Ta", 0.4781, 0.5425, 0.8783], ["O", 0.1604, 0.3329, 0.6307], ["O", 0.8089, 0.4895, 0.8534], ["Ta", 0.9049, 0.1883, 0.8812], ["Ta", 0.1634, 0.0007, 0.6612], ["O", 0.1599, 0.8597, 0.6335], ["Ta", 0.714, 0.7755, 0.7693], ["Ta", 0.1459, 0.5853, 0.6644], ["O", 0.9308, 0.7672, 0.8515], ["O", 0.6715, 0.8695, 0.6338], ["O", 0.5104, 0.0262, 0.9668], ["O", 0.5095, 0.9425, 0.9173], ["O", 0.0228, 0.8914, 0.6891], ["O", 0.3361, 0.0339, 0.6806], ["O", 0.186, 0.8634, 0.9653], ["Ta", 0.4905, 0.7022, 0.7028], ["O", 0.3411, 0.1584, 0.6328], ["O", 0.8392, 0.6442, 0.9648], ["O", 0.2548, 0.1887, 0.9181], ["Ta", 0.9453, 0.7233, 0.7126], ["Hf", 0.5106, 0.9426, 0.7975], ["O", 0.0726, 0.5193, 0.8604], ["O", 0.627, 0.6173, 0.8518], ["O", 0.527, 0.342, 0.6807], ["O", 0.448, 0.8231, 0.8325], ["O", 0.6519, 0.3428, 0.6334], ["O", 0.8096, 0.6503, 0.6339], ["Ta", 0.6469, 0.1357, 0.9349], ["O", 0.3308, 0.6526, 0.9643], ["O", 0.2074, 0.0825, 0.8496], ["Hf", 0.1729, 0.4714, 0.9339], ["O", 0.6589, 0.1654, 0.6785], ["O", 0.839, 0.8443, 0.8019], ["Ta", 0.4752, 0.7659, 0.9302], ["Ta", 0.18, 0.0093, 0.9422], ["O", 0.6481, 0.4864, 0.9201], ["O", 0.2888, 0.6593, 0.9116], ["Ta", 0.0375, 0.22, 0.6617], ["O", 0.0613, 0.3887, 0.6796], ["O", 0.4967, 0.1878, 0.9204], ["O", 0.9428, 0.0673, 0.8579], ["Ta", 0.6927, 0.018, 0.6613], ["O", 0.8659, 0.068, 0.6807], ["O", 0.9991, 0.4948, 0.9613], ["O", 0.2984, 0.6383, 0.694], ["O", 0.1709, 0.1762, 0.6776], ["O", 0.7643, 0.08, 0.9076], ["O", 0.0167, 0.9944, 0.9623], ["O", 0.0599, 0.3276, 0.9032], ["O", 0.0593, 0.7196, 0.7432], ["Ta", 0.9909, 0.6344, 0.8691], ["O", 0.0076, 0.5112, 0.6326], ["O", 0.5797, 0.8961, 0.6922], ["O", 0.623, 0.599, 0.7858], ["O", 0.0234, 0.0272, 0.6336], ["O", 0.3323, 0.8838, 0.7763], ["Ta", 0.8161, 0.4977, 0.9367], ["Ta", 0.4495, 0.3462, 0.9331], ["O", 0.8337, 0.7768, 0.7364], ["O", 0.7976, 0.1608, 0.9634], ["O", 0.8517, 0.1734, 0.633], ["Hf", 0.3366, 0.1214, 0.882], ["O", 0.6726, 0.3334, 0.9652], ["O", 0.5306, 0.6856, 0.7398], ["O", 0.1166, 0.9209, 0.7978], ["Hf", 0.7521, 0.6029, 0.8207], ["Ta", 0.5066, 0.1794, 0.6618], ["O", 0.9352, 0.6319, 0.7992], ["O", 0.7878, 0.3262, 0.9175], ["O", 0.3039, 0.667, 0.6348], ["O", 0.5258, 0.0267, 0.6337], ["O", 0.0731, 0.6787, 0.6848], ["O", 0.334, 0.5399, 0.8552], ["O", 0.5697, 0.7175, 0.9015], ["O", 0.3665, 0.4671, 0.9197], ["O", 0.5092, 0.4996, 0.6323], ["Ta", 0.2583, 0.6629, 0.8413], ["O", 0.9621, 0.6247, 0.9094], ["O", 0.7937, 0.566, 0.6927], ["O", 0.8255, 0.2544, 0.8536], ["O", 0.6414, 0.9024, 0.7749], ["O", 0.4444, 0.3492, 0.8822], ["Hf", 0.0165, 0.9581, 0.8331], ["O", 0.6218, 0.8136, 0.9621], ["O", 0.1876, 0.9371, 0.906], ["Ta", 0.1212, 0.7621, 0.7838], ["O", 0.64, 0.1479, 0.8059], ["O", 0.4913, 0.4658, 0.9666], ["O", 0.1872, 0.7844, 0.8551], ["O", 0.5107, 0.1465, 0.8593], ["Ta", 0.6665, 0.2719, 0.8372], ["O", 0.1678, 0.3391, 0.9649]]}, "definitions": "The barrier for holes is the channel's valence edge less the insulator's, and that for electrons is the insulator's conduction edge less the channel's. By our own rule, the glass's valence edge passes over one filled level for every 20 anions, which in oxides usually puts it 0.2 to 0.7 eV under the highest, and with nitrogen can put it further. Its conduction edge passes over up to as many empty levels that are spread over fewer than ten atoms.", "run_times": ["r²SCAN and HSE06 on the channel's crystal (8 atoms): 8 s on 16 vCPUs (Intel Xeon).", "melt, quench and vibrations of the glass with PET-MAD, 6 runs (102 atoms): 1,448 to 2,273 s each on 4 vCPUs (AMD EPYC).", "r²SCAN relaxation of the glass in the DFT code, 6 runs (102 atoms): 154 to 651 s each on 16 vCPUs (AMD EPYC, Intel Xeon).", "levels of the glass in the DFT code, once with HSE06 and twice with dielectric-dependent PBE0, 6 runs (102 atoms): 283 to 591 s each on 16 vCPUs (AMD EPYC, Intel Xeon).", "melt and quench of the insulator on the channel with PET-MAD, 10 runs (265 atoms): 803 to 2,076 s each on 16 vCPUs (AMD EPYC, Intel Xeon).", "r²SCAN relaxation of the stack in the DFT code, 10 runs (361 atoms): 167 to 781 s each on 16 vCPUs (AMD EPYC, Intel Xeon)."]}